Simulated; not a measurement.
{"formula": "Rb2Cu2CrTe4", "space_group": "C2/m", "property": "relaxed structure and formation energy", "method": {"name": "r²SCAN+rVV10", "program": "dft"}, "notes": ["A learned potential took the relaxation's first steps, and DFT finished it. No distortion of lower symmetry was looked for, except any that an order of spins or orbitals brings, so the crystal may be unstable against one.", "The values with spin–orbit coupling rest on a further run, with no atom moved and the spins started along c. All the others leave it out.", "The hull is built from a list of measured and predicted phases of these elements, in the same method. Most of those were relaxed by a learned potential and then loosely by DFT, which in a few left the potential's cell as it was.", "In our tests the cohesive energies of 22 transition metals missed by 0.4 eV per atom on average, and a compound carries its elements' errors in proportion.", "The states at the Fermi level are averaged over about 0.1 eV.", "A label such as Te1 counts that element's sites, in the structure's order.", "The formation energy is relative to bcc Rb, fcc Cu, antiferromagnetic bcc Cr and trigonal Te.", "Our list of phases has no other structure of this formula, so none was compared.", "r²SCAN+rVV10 can give a metal moments that are too large, or that the real one lacks, and can choose the wrong order."], "caution": "Some of these results are doubtful; see the notes after them.", "structure": {"cell": {"a": 15.531, "b": 4.08, "c": 8.433, "beta": 109.3}, "sites": [["Rb", "4i", 0.1304, 0, 0.5604], ["Cu", "4i", 0.3053, 0, 0.0127], ["Cr", "2a", 0, 0, 0], ["Te", "4i", 0.1886, 0, 0.1744], ["Te", "4i", 0.4786, 0, 0.2068]], "relaxed_in": "r²SCAN+rVV10", "before_relaxation": {"source": "a calculated one from the Alexandria database", "space_group": "C2/m", "cell": {"a": 15.701, "b": 4.141, "c": 8.545, "beta": 109.08}, "sites": [["Rb", "4i", 0.1322, 0, 0.5642], ["Cu", "4i", 0.3054, 0, 0.0134], ["Cr", "2a", 0, 0, 0], ["Te", "4i", 0.186, 0, 0.1714], ["Te", "4i", 0.4791, 0, 0.2028]]}}, "values": {"formation_energy_eV_per_atom": -0.63, "energy_above_hull_meV_per_atom": 2, "cohesive_energy_eV_per_atom": 3.26, "band_gap_eV": 0.0, "states_at_fermi_level_per_eV_per_atom": 0.28, "unenhanced_sommerfeld_coefficient_mJ_per_K2_per_mol_of_atoms": 0.66, "density_g_per_cm3": 5.67, "volume_Å3_per_atom": 28.01, "magnetic_order": "antiferromagnetic", "kind_of_order_is_decided_in_this_method": false, "net_moment_μB_per_formula_unit": 0.0, "formation_energy_with_spin_orbit_eV_per_atom": -0.627, "band_gap_with_spin_orbit_eV": 0.0, "states_at_fermi_level_with_spin_orbit_per_eV_per_atom": 0.29, "dimensions_of_bonding": 3, "is_polar": false, "nearest_neighbours_Å": {"Cu–Te": 2.6, "Cr–Te": 2.77, "Rb–Te": 3.59}, "neighbours": {"Rb": "7 Te at 3.59 to 3.74 Å", "Cu": "4 Te (3 at 2.60 and 1 at 2.65 Å) and 2 Cu at 2.63 Å [CuTe₄ tetrahedron, angles 98 to 119°]", "Cr": "6 Te (4 at 2.77 and 2 at 2.81 Å) [CrTe₆ octahedron, angles 85 to 95°]", "Te1": "3 Cu at 2.60 Å, 1 Cr at 2.81 Å and 3 Rb (2 at 3.59 and 1 at 3.65 Å)", "Te2": "1 Cu at 2.65 Å, 2 Cr at 2.77 Å and 4 Rb (2 at 3.62 and 2 at 3.74 Å)"}, "shortest_distances_of_other_pairs_Å": {"Cu–Cr": 3.68, "Rb–Rb": 3.84, "Rb–Cu": 3.88}, "lowest_mixture_of_other_formulas": [{"formula": "RbCu2Te2", "space_group": "I4/mmm", "share_of_atoms": 0.556, "formation_energy_eV_per_atom": -0.502, "structure_is_from": "OQMD"}, {"formula": "RbCrTe2", "space_group": "R3m", "share_of_atoms": 0.444, "formation_energy_eV_per_atom": -0.793, "structure_is_by_analogy": true}], "energy_above_that_mixture_meV_per_atom": 2}, "notes_on_the_results": {"notes": ["Through its 4 Te, Cu shares edges with 2 Cu and 2 Cr, and corners with 2 Cu (Cu–Te–Cu 103°) and 1 Cr. Through its 6 Te, Cr shares edges with 4 Cu and 2 Cr, and corners with 2 Cu. That count leaves out Rb.", "The magnetic order is undecided, since the lowest states are too close to rank with confidence.", "Its electrons could fill whole bands, but these overlap the next by at least 1.37 eV."], "on_the_method": {"known_error": "On compounds with a large volume per atom in our tests, it missed measured formation enthalpies by 0.06 eV per atom and volumes by 1.7% on average. Its competing phases and elements may have used any of our builds. Put on one zero, their energies agreed within 0.13 meV per atom in nine of ten, but about one magnetic run in fifty ended in another state."}}, "run_times": {"relaxation_and_ground_state": ["The learned potential PET-OMat, first guess at the structure, which DFT may not use (9 atoms): 12 s on 4 vCPUs (AMD EPYC).", "r²SCAN+rVV10 single point (9 atoms, 36 k-points, spin-polarised): 31 s on 4 vCPUs (Intel Xeon).", "r²SCAN+rVV10 single point, 14 runs (spin-polarised): from 16 s (18 atoms, 100 k-points, light settings) to 95 s (18 atoms, 225 k-points) on 16 vCPUs, summing to 11 min.", "r²SCAN+rVV10 relaxation (9 atoms, 160 k-points, spin-polarised, 5 steps): 31 s on 16 vCPUs (Intel Xeon).", "r²SCAN+rVV10 single point with band energies (18 atoms, 225 k-points, bands at 144 k-points, spin-polarised): 4.6 min on 16 vCPUs (Intel Xeon).", "r²SCAN+rVV10 single point with density of states (18 atoms, 48 k-points, 384-point k-mesh for the density of states, spin-polarised): 72 s on 16 vCPUs (Intel Xeon).", "r²SCAN+rVV10+SOC single point with density of states (18 atoms, 48 k-points, 384-point k-mesh for the density of states): 4.8 min on 16 vCPUs (Intel Xeon).", "Together these used 5.8 vCPU-hours."]}}